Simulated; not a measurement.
{"formula": "SrNiPdIn5", "space_group": "Imm2", "property": "electric field gradients and quadrupole couplings", "method": {"name": "r²SCAN", "program": "our DFT code", "known_error": "In our tests on 74 crystals, 83 quadrupole couplings of various elements lay typically 10% from the measured ones, and within 25% four times in five, though small ones can be far off."}, "notes": ["The gradients are for atoms at rest. Vzz is the tensor's principal value of largest size. A coupling is the size of eQVzz/h, for the isotope's tabulated quadrupole moment Q (Stone, IAEA, INDC(NDS)-0833, 2021). A site's number counts its element's sites in the structure's order.", "Spin–orbit coupling is left out, which can move the gradients at and beside In. In our tests it moved some heavy elements' by next to nothing, and Bi's in Bi₂Se₃ by over half.", "The gradient at Pd is what is left of large parts that cancel. In our repeats of gradients over 0.3 × 10²¹ V/m² that passed our other checks, our DFT code's and VASP's sizes differed by over a quarter at 3 of 36 sites of Pd and 12 of 55 of Pt.", "The gradient at Ni is less sure than the known error says. In our repeats of gradients over 0.3 × 10²¹ V/m² that passed our other checks, our DFT code's and VASP's sizes differed by over a quarter at 17 of 48 sites of Ni and 12 of 44 of Ir, against 4% of all others."], "caution": "Some of these results are doubtful; see the notes after them.", "values": {"sites": {"Sr": {"Vzz_1e21_V_per_m2": 4.44, "asymmetry": 0.01, "isotope": "87Sr", "quadrupole_coupling_size_MHz": 32.7, "highest_NQR_line_MHz": 5.46}, "Ni": {"Vzz_1e21_V_per_m2": -0.64, "asymmetry": 0.78, "isotope": "61Ni", "quadrupole_coupling_size_MHz": 2.51, "highest_NQR_line_MHz": 1.38}, "Pd": {"Vzz_1e21_V_per_m2": 1.33, "asymmetry": 0.96, "isotope": "105Pd", "quadrupole_coupling_size_MHz": 21.2, "highest_NQR_line_MHz": 5.64}, "In1": {"Vzz_1e21_V_per_m2": -20.0, "asymmetry": 0.1, "Vzz_axis": "along c (along its bonds to Ni and Pd)", "isotope": "115In", "quadrupole_coupling_size_MHz": 374, "highest_NQR_line_MHz": 62.3}, "In2": {"Vzz_1e21_V_per_m2": 8.73, "asymmetry": 0.93, "Vzz_axis": "along c", "isotope": "115In", "quadrupole_coupling_size_MHz": 163, "highest_NQR_line_MHz": 25.2}, "In3": {"Vzz_1e21_V_per_m2": -8.53, "asymmetry": 0.51, "Vzz_axis": "at 23° to its shortest bond (to Ni)", "isotope": "115In", "quadrupole_coupling_size_MHz": 159, "highest_NQR_line_MHz": 26.0}}}, "structure": {"cell": {"a": 4.354, "b": 7.823, "c": 10.748}, "sites": [["Sr", "2a", 0, 0, 0], ["Ni", "2b", 0, 0.5, 0.2354], ["Pd", "2b", 0, 0.5, 0.76], ["In", "2b", 0, 0.5, 0.0031], ["In", "4d", 0, 0.1898, 0.6557], ["In", "4d", 0, 0.2039, 0.345]], "relaxed_in": "r²SCAN", "starting_structure": "a calculated one from the Open Quantum Materials Database"}, "ground_state": {"method": "r²SCAN", "program": "our DFT code", "energy_above_hull_meV_per_atom": 33, "magnetic_order": "none"}, "notes_on_the_results": {"notes": ["By Löwdin's projections, In1's p orbital along the axis of Vzz holds 0.81 electrons, and the two across it 0.62 each on average; In2's p orbital along the axis of Vzz holds 0.66 electrons, and the two across it 0.74 each on average; In3's p orbital along the axis of Vzz holds 0.77 electrons, and the two across it 0.67 each on average. These counts move charge from anions to cations, so they compare only between sites with like neighbours, and to about 0.03 electron. In our tests an imbalance of under 0.2 electron followed the gradient poorly.", "At Sr, Ni and Pd, a coarser mesh of k-points may change the gradient by up to a quarter, or by 0.04 × 10²¹ V/m² where it is small.", "Where the asymmetry is near 1, Vzz's sign and axis say little."]}, "run_times": {"this_property": ["Our DFT code, r²SCAN single point with electric field gradients, 2 runs (8 atoms): 21 s (1,080 k-points) and 36 s (2,304 k-points) on 16 vCPUs (AMD EPYC).", "Our DFT code, r²SCAN single point (8 atoms, 540 k-points): 57 s on 4 vCPUs (AMD EPYC).", "Together these used 19 vCPU-minutes."]}}